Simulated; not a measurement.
{"series": "Hf(CH3O)(MeCp)2(CH3)* → Hf(cyclo[C(CH2)CHCHCHCH])(CH3O)(MeCp)(CH3)* + H* (MeCp is methylcyclopentadienyl, C6H7), on the clean faces of conductors", "what_changes": "the face", "about": "These values are gathered from the members' own records, and the series may have further members that aren't given here. A pair of members is compared in the methods that have both. The methods disagree on it if two put it in opposite orders, each by more than any stated margin, and it's otherwise too close to tell if one is within that margin. Signs are counted likewise. A percentage is null where the mean size is within the margin. Agreement between methods doesn't show that they're right.", "quantities": [{"quantity": "the reaction's energy, in eV", "methods_and_checks": ["Plane-wave PAW DFT. rev-vdW-DF2 made the structures and vibrations, from starts that learned potentials proposed, and r²SCAN+rVV10, optB88-vdW and RPBE are single points on those structures. optB88-vdW is close kin to rev-vdW-DF2, so their agreement shows little, and RPBE has no dispersion, so it binds large fragments too weakly. A star marks what is adsorbed. Each fragment is alone in its cell on a clean face, where a film that grows is crowded and rough. Energies are electronic, with no zero-point energy unless they say so. Against 9 binding energies of H, O and small molecules on Ru, Rh and Ir, derived from measurements, the mean absolute error was 0.33 eV (29% of the mean size) in rev-vdW-DF2, 0.49 (43%) in r²SCAN+rVV10, 0.33 (29%) in optB88-vdW and 0.29 (25%) in RPBE. In rev-vdW-DF2, all of them were too strong. RPBE's error is mostly that of NH₃ and two alkanes, which it binds too weakly or not at all. In rev-vdW-DF2, 7 differences between them of over 0.2 eV (0.61 on average) were 25% off, and 100% had the right sign. So rev-vdW-DF2 missed our pass mark (0.2 eV and 25%, with differences under 50% off and 85% right in sign). Trends between faces are barely tested. No measured case had a halogen, a precursor or a large ligand, or was on Mo or a compound. In all 26 whole reactions that were checked against tabulated enthalpies (of metal halides, carbonyls and RuO₄), all four methods put the way from the gaseous precursor to the film too far uphill, by a mean 1.6 to 1.9 eV a molecule (47% to 57% of the mean size). Their spread doesn't show this error, and how it's shared among the steps is unknown."], "members": [{"member": "HfN(100)", "note": "Hf(cyclo[C(CH2)CHCHCHCH])(CH3O)(MeCp)(CH3)* has a ring that lies on the slab, and holds its Hf by only one carbon, so it's well on the way to splitting.", "rev-vdW-DF2": -1.12, "r²SCAN+rVV10": -1.55, "optB88-vdW": -1.28, "RPBE": -0.7}, {"member": "HfSi(210)", "note": "Hf(cyclo[C(CH2)CHCHCHCH])(CH3O)(MeCp)(CH3)* has a ring that lies on the slab, and holds its Hf by only one carbon, so it's well on the way to splitting.", "rev-vdW-DF2": 0.01, "r²SCAN+rVV10": 0.1, "optB88-vdW": 0.12, "RPBE": 0.48}], "agreement": {"margin": 0.05, "all methods but RPBE": {"on_each_member's_sign": {"agree": 1, "disagree": 0, "too_close_to_tell": 1}, "on_each_pair's_order": {"agree": 1, "disagree": 0}}, "all methods": {"on_each_member's_sign": {"agree": 1, "disagree": 0, "too_close_to_tell": 1}, "on_each_pair's_order": {"agree": 1, "disagree": 0}}, "r²SCAN+rVV10 against rev-vdW-DF2": {"on_each_member's_sign": {"agree": 1, "disagree": 0, "too_close_to_tell": 1}, "on_each_pair's_order": {"agree": 1, "disagree": 0}, "mean_difference": -0.17, "mean_absolute_difference_as_percent_of_the_mean_size": 46.0, "mean_absolute_difference_in_changes_between_members_as_percent_of_their_mean_size": 46.0}, "optB88-vdW against rev-vdW-DF2": {"on_each_member's_sign": {"agree": 1, "disagree": 0, "too_close_to_tell": 1}, "on_each_pair's_order": {"agree": 1, "disagree": 0}, "mean_difference": -0.025, "mean_absolute_difference_as_percent_of_the_mean_size": 23.9, "mean_absolute_difference_in_changes_between_members_as_percent_of_their_mean_size": 23.9}, "RPBE against rev-vdW-DF2": {"on_each_member's_sign": {"agree": 1, "disagree": 0, "too_close_to_tell": 1}, "on_each_pair's_order": {"agree": 1, "disagree": 0}, "mean_difference": 0.445, "mean_absolute_difference_as_percent_of_the_mean_size": 78.8, "mean_absolute_difference_in_changes_between_members_as_percent_of_their_mean_size": 4.4}}}, {"quantity": "the barrier, as the rise from the reactants to the highest of them, the top and the products, in eV", "methods_and_checks": ["Plane-wave PAW DFT. rev-vdW-DF2 made the structures and vibrations, from starts that learned potentials proposed, and r²SCAN+rVV10, optB88-vdW and RPBE are single points on those structures. optB88-vdW is close kin to rev-vdW-DF2, so their agreement shows little, and RPBE has no dispersion, so it binds large fragments too weakly. A star marks what is adsorbed. Each fragment is alone in its cell on a clean face, where a film that grows is crowded and rough. Energies are electronic, with no zero-point energy unless they say so. Against 15 barriers of small molecules on Ru, Rh, Ir and NiAl, derived from measurements (three are those of functionals that match molecular beams, one of them RPBE), the mean absolute error was 0.41 eV (46% of the mean size) in rev-vdW-DF2, 0.50 (55%) in r²SCAN+rVV10, 0.35 (39%) in optB88-vdW and 0.16 (18%) in RPBE. On average rev-vdW-DF2 put the 7 from the gas 0.56 eV (77%) too low, the 5 splittings on the surface 0.29 eV (31%) too low and the 3 recombinations 0.28 eV (22%) too high. In rev-vdW-DF2, 29 differences between them of over 0.2 eV (0.87 on average) were 58% off, and 86% had the right sign. So rev-vdW-DF2 missed our pass mark (0.2 eV and 25%, with differences under 50% off and 85% right in sign). RPBE met it. Trends between faces are barely tested. No measured case had a halogen, a precursor or a large ligand, or was on Mo or a silicide. In all 26 whole reactions that were checked against tabulated enthalpies (of metal halides, carbonyls and RuO₄), all four methods put the way from the gaseous precursor to the film too far uphill, by a mean 1.6 to 1.9 eV a molecule (47% to 57% of the mean size). Their spread doesn't show this error, and how it's shared among the steps is unknown."], "members": [{"member": "HfN(100)", "note": "Hf(cyclo[C(CH2)CHCHCHCH])(CH3O)(MeCp)(CH3)* has a ring that lies on the slab, and holds its Hf by only one carbon, so it's well on the way to splitting.", "rev-vdW-DF2": 1.14, "r²SCAN+rVV10": 1.08, "optB88-vdW": 1.13, "RPBE": 1.42}, {"member": "HfSi(210)", "note": "Hf(cyclo[C(CH2)CHCHCHCH])(CH3O)(MeCp)(CH3)* has a ring that lies on the slab, and holds its Hf by only one carbon, so it's well on the way to splitting.", "rev-vdW-DF2": 1.0, "r²SCAN+rVV10": 1.04, "optB88-vdW": 1.06, "RPBE": 1.3}], "agreement": {"margin": 0.05, "all methods but RPBE": {"on_each_member's_sign": {"agree": 2, "disagree": 0}, "on_each_pair's_order": {"agree": 0, "disagree": 0, "too_close_to_tell": 1}}, "all methods": {"on_each_member's_sign": {"agree": 2, "disagree": 0}, "on_each_pair's_order": {"agree": 0, "disagree": 0, "too_close_to_tell": 1}}, "r²SCAN+rVV10 against rev-vdW-DF2": {"on_each_member's_sign": {"agree": 2, "disagree": 0}, "on_each_pair's_order": {"agree": 0, "disagree": 0, "too_close_to_tell": 1}, "mean_difference": -0.01, "mean_absolute_difference_as_percent_of_the_mean_size": 4.7, "mean_absolute_difference_in_changes_between_members_as_percent_of_their_mean_size": 71.4}, "optB88-vdW against rev-vdW-DF2": {"on_each_member's_sign": {"agree": 2, "disagree": 0}, "on_each_pair's_order": {"agree": 1, "disagree": 0}, "mean_difference": 0.025, "mean_absolute_difference_as_percent_of_the_mean_size": 3.3, "mean_absolute_difference_in_changes_between_members_as_percent_of_their_mean_size": 50.0}, "RPBE against rev-vdW-DF2": {"on_each_member's_sign": {"agree": 2, "disagree": 0}, "on_each_pair's_order": {"agree": 1, "disagree": 0}, "mean_difference": 0.29, "mean_absolute_difference_as_percent_of_the_mean_size": 27.1, "mean_absolute_difference_in_changes_between_members_as_percent_of_their_mean_size": 14.3}}}]}